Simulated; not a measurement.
{"formula": "CaSn5", "space_group": "Cmmm", "property": "plasma frequency and Fermi velocity", "method": {"name": "r²SCAN", "program": "The DFT code and BoltzTraP2 26.3.1", "known_error": "In our tests on 28 metals, its plasma frequencies missed the measured ones by 13% in the median and were mostly too high, most of all in the magnets Fe and FeSn, at 1.7 and 2.6 times the measured."}, "notes": ["BoltzTraP2 interpolated the bands from 6959 irreducible k-points. The sums over the Fermi surface are at 300 K, without spin–orbit coupling. The plasma frequency is Drude's, unscreened. All electrons are taken to have one mean free path λ, which isn't calculated. Correlations that make electrons heavier are left out.", "The remaining notes are on the crystal's structure and ground state.", "r²SCAN puts grey tin, the reference for Sn, about 0.1 eV per atom too far below white tin, the metal (against the real difference in Mehl et al., arXiv:2010.07168). So a metal's formation energy can be about 0.1 eV too high for each Sn atom, as our fit to measured intermetallics also finds, with a wide scatter. That changes its energy above the hull only where elemental Sn is a competing phase."], "structure": {"cell": {"a": 4.288, "b": 11.965, "c": 6.517}, "sites": [["Ca", "2a", 0, 0, 0], ["Sn", "2d", 0, 0, 0.5], ["Sn", "8n", 0, 0.3385, 0.2635]], "relaxed_in": "r²SCAN", "starting_structure": "a calculated one from the Alexandria database"}, "values": {"plasma_frequency_eV": 5.91, "rms_fermi_velocity_1e5_m_per_s": 9.01, "resistivity_times_mean_free_path_1e-16_ohm_m2": 13.8, "lowest_plasma_frequency_eV": 5.27, "highest_plasma_frequency_eV": 6.21, "resistivity_times_mean_free_path_along_best_axis_1e-16_ohm_m2": 12.4, "resistivity_times_mean_free_path_along_worst_axis_1e-16_ohm_m2": 17.5}, "ground_state": {"method": "r²SCAN", "program": "dft", "energy_above_hull_meV_per_atom": 127, "magnetic_order": "none"}, "notes_on_the_results": {"notes": ["The plasma frequency is 6.21 eV along a, 6.19 along b and 5.27 along c, with a root mean square of 5.91. On their own k-mesh, these sums have 0.46 states per eV and atom at the Fermi level.", "The resistivity times λ is 12.4 × 10⁻¹⁶ Ω m² along b, 12.6 along a and 17.5 along c, with a harmonic mean of 13.8.", "The remaining notes are on the crystal's structure and ground state.", "The crystal's relaxation began in space group C2/m with 6 atoms in the primitive cell, and ended within 0.03 Å of the higher symmetry of space group Cmmm."]}, "run_times": {"this_property": ["r²SCAN single point with band energies, 11 runs (6 atoms, 288 k-points): from 10 s (bands at 320 k-points) to 51 s (bands at 2,319 k-points) on 16 vCPUs, summing to 4.1 min.", "BoltzTraP2, band interpolation and Boltzmann transport, 4 runs (6 atoms): from 9 s (5 bands, 137 irreducible k-points) to 37 s (6 bands, 2,448 irreducible k-points) on 4 vCPUs (AMD EPYC), summing to 78 s.", "BoltzTraP2, band interpolation and Boltzmann transport (6 atoms, 6 bands, 6,959 irreducible k-points): 2.5 min on 32 vCPUs (AMD EPYC).", "Together these used 2.5 vCPU-hours."]}}